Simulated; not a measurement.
{"series": "Loss of an alkene from X in Hf(OMe)3X, in the gas", "what_changes": "the ligand X", "about": "These values are gathered from the members' own records, and the series may have further members that aren't given here. A pair of members is compared in the methods that have both. The methods disagree on it if two put it in opposite orders, each by more than any stated margin, and it's otherwise too close to tell if one is within that margin. Signs are counted likewise. A percentage is null where the mean size is within the margin. Agreement between methods doesn't show that they're right.", "quantities": [{"quantity": "the reaction's enthalpy at 298 K, in kJ/mol", "methods_and_checks": ["Single points, in Gaussian bases, on PBE0-D3(BJ) structures, with shared vibrational and spin–orbit terms. CCSD(T) is in a triple-zeta basis, with MP2's correction to quadruple zeta. A member may never have been made. The check that follows covers only the members that are marked as within it. On 16 measured enthalpies of reductive elimination (of H2, CH4, SiH4 or a halogen, mostly from groups 13 and 14), ωB97M-V is off by a mean of 11 kJ/mol (3.7%), and passes the marks that were set beforehand."], "members": [{"member": "Hf(NHtBu)(OMe)3 (X = NHtBu, tert-butylamido)", "ωB97M-V": 68.6, "PBE0-D3(BJ)": 74.7, "r²SCAN-D4": 68.2, "ωB97M(2)": 74.0, "CCSD(T)": 70.7}, {"member": "Hf(NEtMe)(OMe)3 (X = NEtMe, ethylmethylamido)", "ωB97M-V": 83.9, "PBE0-D3(BJ)": 97.1, "r²SCAN-D4": 89.2, "ωB97M(2)": 87.9, "CCSD(T)": 81.7}, {"member": "Hf(NEt2)(OMe)3 (X = NEt2, diethylamido)", "ωB97M-V": 76.2, "PBE0-D3(BJ)": 90.0, "r²SCAN-D4": 81.2, "ωB97M(2)": 80.4, "CCSD(T)": 74.7}, {"member": "Hf(NiPr2)(OMe)3 (X = NiPr2, diisopropylamido)", "ωB97M-V": 69.6, "PBE0-D3(BJ)": 76.8, "r²SCAN-D4": 69.0, "ωB97M(2)": 74.1, "CCSD(T)": 69.4}, {"member": "Hf(OMe)3(OEt) (X = OEt, ethoxo)", "ωB97M-V": 60.4, "PBE0-D3(BJ)": 75.0, "r²SCAN-D4": 68.0, "ωB97M(2)": 64.2, "CCSD(T)": 58.4}, {"member": "Hf(OMe)3(OiPr) (X = OiPr, isopropoxo)", "ωB97M-V": 66.5, "PBE0-D3(BJ)": 76.7, "r²SCAN-D4": 71.5, "ωB97M(2)": 71.3, "CCSD(T)": 66.6}, {"member": "Hf(OMe)3(OtBu) (X = OtBu, tert-butoxo)", "ωB97M-V": 69.8, "PBE0-D3(BJ)": 75.6, "r²SCAN-D4": 72.2, "ωB97M(2)": 75.5, "CCSD(T)": 71.8}], "agreement": {"margin": 4.0, "all methods": {"on_each_member's_sign": {"agree": 7, "disagree": 0}, "on_each_pair's_order": {"agree": 9, "disagree": 0, "too_close_to_tell": 12}}, "PBE0-D3(BJ) against ωB97M-V": {"on_each_member's_sign": {"agree": 7, "disagree": 0}, "on_each_pair's_order": {"agree": 11, "disagree": 0, "too_close_to_tell": 10}, "mean_difference": 10.1, "mean_absolute_difference_as_percent_of_the_mean_size": 14.3, "mean_absolute_difference_in_changes_between_members_as_percent_of_their_mean_size": 52.5}, "r²SCAN-D4 against ωB97M-V": {"on_each_member's_sign": {"agree": 7, "disagree": 0}, "on_each_pair's_order": {"agree": 12, "disagree": 0, "too_close_to_tell": 9}, "mean_difference": 3.47, "mean_absolute_difference_as_percent_of_the_mean_size": 5.3, "mean_absolute_difference_in_changes_between_members_as_percent_of_their_mean_size": 42.4}, "ωB97M(2) against ωB97M-V": {"on_each_member's_sign": {"agree": 7, "disagree": 0}, "on_each_pair's_order": {"agree": 15, "disagree": 0, "too_close_to_tell": 6}, "mean_difference": 4.63, "mean_absolute_difference_as_percent_of_the_mean_size": 6.5, "mean_absolute_difference_in_changes_between_members_as_percent_of_their_mean_size": 10.0}, "CCSD(T) against ωB97M-V": {"on_each_member's_sign": {"agree": 7, "disagree": 0}, "on_each_pair's_order": {"agree": 13, "disagree": 0, "too_close_to_tell": 8}, "mean_difference": -0.243, "mean_absolute_difference_as_percent_of_the_mean_size": 2.0, "mean_absolute_difference_in_changes_between_members_as_percent_of_their_mean_size": 24.7}}}, {"quantity": "the saddle point's enthalpy over the separate reactants at 298 K, in kJ/mol", "methods_and_checks": ["Single points, in Gaussian bases, on PBE0-D3(BJ) structures, with shared vibrational and spin–orbit terms. CCSD(T) is in a triple-zeta basis, with MP2's correction to quadruple zeta. A member may never have been made. The check that follows covers only the members that are marked as within it. A check on 9 measured activation energies (of β-hydride elimination from alkyls of B, Al and Ga, and of the decay of SiH4, Si2H6 and GeH4) missed its marks, as only 5 gave a saddle in PBE0. With ωB97M-V added for such saddles, 9 of the same cases give one, and ωB97M-V is off by a mean of 10 kJ/mol (6.3%), and most on Si2H6, whose saddle lies under its products. Its changes between like molecules are 83% off, and too few are clear for a verdict."], "members": [{"member": "Hf(NHtBu)(OMe)3 (X = NHtBu, tert-butylamido)", "ωB97M-V": 289.7, "PBE0-D3(BJ)": 282.3, "r²SCAN-D4": 277.9, "ωB97M(2)": 292.1, "CCSD(T)": 291.1}, {"member": "Hf(NEtMe)(OMe)3 (X = NEtMe, ethylmethylamido)", "ωB97M-V": 279.9, "PBE0-D3(BJ)": 274.1, "r²SCAN-D4": 269.5, "ωB97M(2)": 280.6, "CCSD(T)": 278.4}, {"member": "Hf(NEt2)(OMe)3 (X = NEt2, diethylamido)", "ωB97M-V": 274.6, "PBE0-D3(BJ)": 269.0, "r²SCAN-D4": 264.0, "ωB97M(2)": 275.4, "CCSD(T)": 273.5}, {"member": "Hf(NiPr2)(OMe)3 (X = NiPr2, diisopropylamido)", "ωB97M-V": 281.1, "PBE0-D3(BJ)": 275.2, "r²SCAN-D4": 271.2, "ωB97M(2)": 282.9, "CCSD(T)": 281.3}, {"member": "Hf(OMe)3(OEt) (X = OEt, ethoxo)", "ωB97M-V": 275.1, "PBE0-D3(BJ)": 271.4, "r²SCAN-D4": 256.5, "ωB97M(2)": 274.8, "CCSD(T)": 279.6}, {"member": "Hf(OMe)3(OiPr) (X = OiPr, isopropoxo)", "ωB97M-V": 266.5, "PBE0-D3(BJ)": 260.7, "r²SCAN-D4": 243.9, "ωB97M(2)": 266.0, "CCSD(T)": 272.9}, {"member": "Hf(OMe)3(OtBu) (X = OtBu, tert-butoxo)", "ωB97M-V": 254.7, "PBE0-D3(BJ)": 247.3, "r²SCAN-D4": 229.3, "ωB97M(2)": 254.9, "CCSD(T)": 264.5}], "agreement": {"margin": 4.0, "all methods": {"on_each_member's_sign": {"agree": 7, "disagree": 0}, "on_each_pair's_order": {"agree": 16, "disagree": 1, "too_close_to_tell": 4}}, "PBE0-D3(BJ) against ωB97M-V": {"on_each_member's_sign": {"agree": 7, "disagree": 0}, "on_each_pair's_order": {"agree": 17, "disagree": 0, "too_close_to_tell": 4}, "mean_difference": -5.94, "mean_absolute_difference_as_percent_of_the_mean_size": 2.2, "mean_absolute_difference_in_changes_between_members_as_percent_of_their_mean_size": 10.6}, "r²SCAN-D4 against ωB97M-V": {"on_each_member's_sign": {"agree": 7, "disagree": 0}, "on_each_pair's_order": {"agree": 19, "disagree": 0, "too_close_to_tell": 2}, "mean_difference": -15.6, "mean_absolute_difference_as_percent_of_the_mean_size": 5.7, "mean_absolute_difference_in_changes_between_members_as_percent_of_their_mean_size": 56.6}, "ωB97M(2) against ωB97M-V": {"on_each_member's_sign": {"agree": 7, "disagree": 0}, "on_each_pair's_order": {"agree": 19, "disagree": 0, "too_close_to_tell": 2}, "mean_difference": 0.729, "mean_absolute_difference_as_percent_of_the_mean_size": 0.3, "mean_absolute_difference_in_changes_between_members_as_percent_of_their_mean_size": 9.7}, "CCSD(T) against ωB97M-V": {"on_each_member's_sign": {"agree": 7, "disagree": 0}, "on_each_pair's_order": {"agree": 16, "disagree": 0, "too_close_to_tell": 5}, "mean_difference": 2.81, "mean_absolute_difference_as_percent_of_the_mean_size": 1.3, "mean_absolute_difference_in_changes_between_members_as_percent_of_their_mean_size": 38.1}}}]}